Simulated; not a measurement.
{"formula": "Ba3MnFe2O8", "space_group": "P-3m1", "property": "band gap", "method": {"name": "HSE06, without phonons or spin–orbit coupling", "program": "dft", "known_error": "In our tests on 44 magnetic insulators of 3d metals, HSE06 missed the measured gap, mostly an edge of absorption, by 0.7 eV on average, and was usually too wide."}, "notes": ["Whether the gap is direct is judged in the zone of the magnetic cell, which is twice as large as the crystal's primitive cell and folds its bands.", "The remaining notes are on the crystal's structure and ground state.", "r²SCAN+U can choose the wrong magnetic order, or give one to a crystal that really has none."], "structure": {"cell": {"a": 5.696, "c": 7.387}, "sites": [["Ba", "1a", 0, 0, 0], ["Ba", "2d", "1/3", "2/3", 0.341], ["Mn", "1b", 0, 0, 0.5], ["Fe", "2d", "1/3", "2/3", 0.7667], ["O", "2d", "1/3", "2/3", 0.0065], ["O", "6i", 0.1588, 0.8412, 0.6602]], "relaxed_in": "r²SCAN+U (U = 1.7 eV on Mn and 2.5 eV on Fe)", "starting_structure": "a calculated one from the Alexandria database"}, "values": {"band_gap_eV": 2.41, "gap_type": "indirect", "least_direct_gap_eV": 2.6, "sizes_of_the_largest_moments_within_atomic_spheres_μB": {"Fe": 3.58, "Mn": 3.0, "O": 0.25}}, "ground_state": {"method": "r²SCAN+U", "program": "dft", "energy_above_hull_meV_per_atom": 81, "band_gap_eV": 1.55, "magnetic_order": "antiferromagnetic"}, "run_times": {"this_property": ["HSE06 single point with band energies (28 atoms, 36 k-points, bands at 4 k-points, spin-polarised): 2.1 min on 16 vCPUs (AMD EPYC)."]}}